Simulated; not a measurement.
{"material": "amorphous SiO₂/largely crystalline HfO₂ with an oxide layer of 75% Ga and 25% Nd", "family": "dipole layers between amorphous silica and largely crystalline hafnia", "design": {"dopant": "Ga", "codopant": "Nd", "share": 25}, "added_cations_1e14_per_cm2": {"Ga": 5.44, "Nd": 1.81}, "method": "Learned potentials made this structure. NEP89 quenched the two films, and PET-MAD relaxed them, and then, with every mass set to 25 u, melted the middle of the stack at 5000 K, held it at 3200 K for 4.5 ps, cooled it to 1400 K in 9 ps and then to 100 K, and relaxed it. r²SCAN in our DFT code at 500 eV (PAW, Γ point, dipole correction) then relaxed it for up to 12 steps, towards 0.12 eV/Å. Atoms tagged 0 stayed where the potentials put them, and those tagged 2 moved as one body. The undoped stacks' and crystalline oxides' values were calculated beforehand in our DFT code, with the same PAW files. A threshold shift is the vacuum step of a blank, which is the same stack with a layer of HfO₂, less this stack's. The learned potential is poor for open 4f shells, so it melted La in place of Nd, and only the DFT relaxation tells the two apart. There Nd is trivalent, with its 4f electrons held in the core, so their levels are left out of the gap.", "check_against_measurements": "This method missed its check: for six elements, differences between mean shifts were 0.32 V off, where 0.25 was allowed and predicting no change gives 0.44. That supports a large change's direction, and not its size. The other quantities are unchecked. No measured shift was compared for Ga. No measured shift was compared for Nd.", "limits": "There is no silicon channel, gate metal or fixed charge, and the layer was put at the interface by hand. The potentials have no explicit long-range electrostatics. PET-MAD's energies favour large dipoles more than r²SCAN's do, so it probably exaggerates differences between layers. The slab's free faces can set its gap. The melt's height is fixed by an assumed volume for each oxide, which the added thickness mostly repeats.", "note": "This is one small glass. Its step scatters from glass to glass by 0.6 to 1.2 V, depending on the layer, so only the mean of many is a prediction. A state's shares are as our DFT code divides it among the atoms, and another division would give other shares.", "caution": "Some of these results are doubtful; see the notes after them.", "zero_of_the_shifts": "The blank only adds HfO₂ to HfO₂, which should shift nothing, yet its vacuum step lies 0.26 ± 0.05 V from that of the stack with no layer, for an unknown cause. So the zero of these shifts is unsure by about that much, and those from the blank were mostly more negative than the measured ones. This layer's mean shift is negative from the blank and positive from the stack with no layer, so the calculation doesn't show which way it moves a threshold.", "threshold_shift_of_all_cells_V": {"mean": -0.177, "standard_error": 0.075, "cells": 128, "mean_from_the_stack_with_no_layer": 0.088}, "r2SCAN": {"vacuum_step_hafnia_less_silica_eV": -2.001, "slab_gap_eV": 4.161, "highest_filled_state_shares": {"O": 0.95, "Si": 0.02, "Hf": 0.01, "Ga": 0.01, "Nd": 0.01}, "lowest_empty_state_shares": {"O": 0.52, "Si": 0.01, "Hf": 0.27, "Ga": 0.14, "Nd": 0.05}, "threshold_shift_V": -0.002, "largest_force_left_eV_per_angstrom": 0.065, "dopants": {"Ga": {"effective_coordination_number": 4.24, "oxygen_bond_angstrom": 1.882, "share_of_its_oxygens_on_Si": 0.35, "share_of_its_oxygens_on_Hf": 0.65}, "Nd": {"effective_coordination_number": 4.83, "oxygen_bond_angstrom": 2.322, "share_of_its_oxygens_on_Si": 0.2, "share_of_its_oxygens_on_Hf": 0.9}}, "Si_O_Si_bridges": 42, "oxygens_on_one_Si": 12, "O_O_bonds": 0}, "structure_from_the_learned_potentials": {"cell_angstrom": [10.5, 10.5, 30.0], "elements": "O O Si O Si Si Si O O O O Si O O O O O O O Si O Si O Si O Si Si O O Si O Si O O O O O Si O O Si O Si Si O O Si O O O O Si Si O O O Si O Si O O O O O O O O Si O Si Si O Hf O O Hf O Hf O O Hf O Hf O O O O O Hf Hf O O Hf O O O O Hf O O Hf O O O O O O O Hf Hf O O O O Hf O Hf O Hf Hf O O Hf Hf Hf O O Hf O O Hf O Hf O O O O Hf O Hf O O O O O Ga O O Nd Ga Ga O O O Ga O Nd O Ga O O O Ga O", "tags": "01110001101101101001010101101101101111000100010111111011000110001001110122111111122221211221121121211211112212212122222112221121222221112211212111111111111111111111", "positions_angstrom": [[1.367, 3.552, 9.439], [2.278, 5.462, 11.103], [8.55, 5.156, 10.703], [9.155, 5.03, 14.698], [2.68, 0.043, 7.644], [1.785, 3.06, 7.943], [7.221, 2.867, 6.328], [4.41, 9.933, 16.191], [8.985, 8.786, 11.149], [1.906, 1.447, 7.876], [6.557, 8.208, 11.603], [5.372, 9.424, 14.966], [5.672, 4.278, 9.031], [10.101, 8.141, 13.556], [6.542, 6.528, 13.815], [3.459, 10.0, 8.99], [3.058, 2.394, 13.07], [0.466, 3.497, 7.018], [2.461, 7.602, 8.97], [1.687, 3.195, 13.471], [6.526, 1.433, 5.927], [3.016, 8.2, 14.307], [8.234, 2.994, 7.68], [7.514, 9.382, 10.982], [9.153, 5.465, 6.95], [6.718, 6.697, 12.221], [4.856, 3.848, 15.454], [6.089, 9.77, 7.161], [5.522, 1.567, 13.184], [4.59, 2.826, 12.823], [8.081, 5.749, 9.268], [0.071, 8.931, 11.24], [4.299, 2.386, 15.839], [5.876, 3.805, 6.541], [0.922, 2.123, 14.423], [0.877, 7.538, 11.436], [7.519, 3.902, 10.9], [1.098, 4.358, 10.796], [10.291, 7.312, 8.263], [7.688, 7.738, 7.738], [4.943, 3.433, 7.851], [7.293, 0.199, 11.87], [8.811, 6.591, 8.071], [9.366, 3.856, 6.798], [3.839, 0.305, 6.496], [3.559, 8.012, 11.08], [5.399, 0.698, 6.893], [0.929, 3.374, 12.057], [8.253, 6.195, 11.916], [8.633, 5.388, 17.163], [4.387, 8.927, 13.799], [2.376, 7.0, 11.638], [6.966, 0.88, 13.295], [5.242, 8.067, 8.951], [10.128, 4.981, 10.619], [10.352, 6.197, 18.825], [3.756, 8.474, 9.522], [8.5, 3.417, 5.408], [6.584, 8.789, 8.328], [4.907, 3.242, 11.295], [2.625, 7.057, 13.253], [1.533, 9.385, 7.347], [3.312, 3.668, 7.641], [7.314, 9.8, 9.377], [4.858, 4.053, 13.824], [0.505, 9.265, 9.74], [5.182, 1.82, 8.083], [0.35, 9.523, 13.892], [8.158, 1.847, 13.716], [5.943, 4.287, 10.625], [1.046, 8.33, 8.526], [0.487, 10.075, 12.346], [8.48, 9.615, 23.057], [4.982, 0.551, 24.585], [1.761, 6.746, 20.474], [3.445, 2.534, 20.369], [1.681, 9.407, 20.819], [6.728, 2.683, 20.529], [7.931, 6.753, 20.012], [3.161, 9.082, 18.651], [10.375, 2.615, 20.599], [10.227, 5.483, 22.776], [1.476, 4.364, 23.061], [3.23, 0.227, 22.773], [3.228, 5.474, 22.767], [6.776, 4.036, 18.963], [10.23, 0.232, 22.765], [8.479, 1.652, 19.924], [7.648, 9.094, 16.982], [6.73, 6.95, 24.158], [1.478, 0.549, 24.586], [5.091, 6.826, 20.266], [4.441, 8.022, 17.384], [1.475, 2.991, 24.536], [7.864, 0.494, 17.107], [5.172, 1.56, 20.348], [4.975, 2.993, 24.54], [6.645, 8.341, 20.423], [3.228, 2.949, 22.579], [6.261, 8.844, 18.418], [8.547, 5.072, 19.22], [8.477, 5.803, 24.592], [5.857, 6.363, 17.493], [1.296, 4.131, 20.776], [10.028, 10.384, 14.971], [8.306, 9.371, 20.931], [10.228, 8.206, 22.579], [6.729, 8.204, 22.575], [5.01, 5.253, 19.028], [10.23, 6.953, 24.164], [4.979, 5.801, 24.581], [1.201, 4.59, 17.056], [10.23, 2.956, 22.578], [8.582, 4.037, 20.983], [3.23, 6.948, 24.154], [3.229, 8.2, 22.57], [10.23, 1.699, 24.159], [6.731, 0.232, 22.768], [6.73, 1.697, 24.163], [1.695, 5.271, 19.086], [4.93, 9.29, 20.985], [8.48, 0.55, 24.585], [1.479, 9.614, 23.057], [3.229, 1.698, 24.164], [9.252, 1.499, 18.022], [5.052, 4.085, 20.905], [8.478, 8.245, 24.531], [3.316, 8.002, 20.409], [4.978, 8.242, 24.529], [8.481, 2.991, 24.533], [4.978, 4.36, 23.06], [6.73, 5.479, 22.769], [8.479, 4.366, 23.063], [6.037, 8.185, 15.838], [0.616, 6.775, 15.842], [1.776, 4.6, 14.243], [1.481, 8.243, 24.53], [4.98, 9.614, 23.057], [8.515, 7.535, 15.773], [6.996, 6.016, 15.712], [1.481, 5.802, 24.587], [9.98, 3.434, 18.794], [6.724, 2.952, 22.582], [1.882, 9.367, 14.498], [9.25, 8.554, 18.016], [9.65, 1.654, 14.663], [9.56, 2.555, 16.299], [3.935, 4.962, 16.167], [10.171, 8.159, 20.226], [2.244, 5.553, 15.757], [9.829, 7.018, 17.162], [3.34, 6.519, 18.436], [0.346, 0.465, 18.457], [3.369, 4.026, 19.005], [9.799, 6.683, 14.457], [3.235, 7.451, 15.745], [2.686, 1.107, 16.349], [3.017, 1.399, 18.629], [1.941, 0.136, 19.43], [6.394, 4.152, 15.864], [1.569, 1.568, 20.724], [5.728, 5.747, 11.327], [10.004, 4.336, 16.248], [6.679, 10.229, 14.472]]}, "structure_after_r2SCAN": {"cell_angstrom": [10.5, 10.5, 30.0], "elements": "O O Si O Si Si Si O O O O Si O O O O O O O Si O Si O Si O Si Si O O Si O Si O O O O O Si O O Si O Si Si O O Si O O O O Si Si O O O Si O Si O O O O O O O O Si O Si Si O Hf O O Hf O Hf O O Hf O Hf O O O O O Hf Hf O O Hf O O O O Hf O O Hf O O O O O O O Hf Hf O O O O Hf O Hf O Hf Hf O O Hf Hf Hf O O Hf O O Hf O Hf O O O O Hf O Hf O O O O O Ga O O Nd Ga Ga O O O Ga O Nd O Ga O O O Ga O", "tags": "01110001101101101001010101101101101111000100010111111011000110001001110122111111122221211221121121211211112212212122222112221121222221112211212111111111111111111111", "positions_angstrom": [[1.367, 3.552, 9.439], [2.288, 5.443, 11.117], [8.562, 5.145, 10.699], [9.19, 5.027, 14.738], [2.68, 0.043, 7.644], [1.785, 3.06, 7.943], [7.221, 2.867, 6.328], [4.468, 9.887, 16.22], [9.01, 8.77, 11.155], [1.906, 1.447, 7.876], [6.586, 8.198, 11.61], [5.444, 9.391, 14.992], [5.672, 4.278, 9.031], [10.161, 8.108, 13.578], [6.589, 6.519, 13.832], [3.459, 10.0, 8.99], [3.122, 2.38, 13.059], [0.466, 3.497, 7.018], [2.461, 7.602, 8.97], [1.747, 3.143, 13.483], [6.526, 1.433, 5.927], [3.072, 8.156, 14.328], [8.234, 2.994, 7.68], [7.542, 9.371, 10.98], [9.153, 5.465, 6.95], [6.746, 6.687, 12.231], [4.931, 3.802, 15.455], [6.089, 9.77, 7.161], [5.598, 1.563, 13.17], [4.652, 2.811, 12.821], [8.081, 5.749, 9.268], [0.095, 8.921, 11.244], [4.376, 2.337, 15.812], [5.876, 3.805, 6.541], [1.025, 2.042, 14.445], [0.903, 7.531, 11.44], [7.53, 3.892, 10.892], [1.11, 4.334, 10.814], [10.291, 7.312, 8.263], [7.688, 7.738, 7.738], [4.943, 3.433, 7.851], [7.363, 0.181, 11.889], [8.811, 6.591, 8.071], [9.366, 3.856, 6.798], [3.839, 0.305, 6.496], [3.568, 8.007, 11.08], [5.399, 0.698, 6.893], [0.969, 3.345, 12.079], [8.273, 6.179, 11.915], [8.732, 5.349, 17.206], [4.449, 8.88, 13.838], [2.397, 6.983, 11.642], [7.033, 0.865, 13.309], [5.242, 8.067, 8.951], [10.137, 4.953, 10.637], [10.468, 6.168, 18.87], [3.756, 8.474, 9.522], [8.5, 3.417, 5.408], [6.584, 8.789, 8.328], [4.93, 3.237, 11.291], [2.661, 7.032, 13.259], [1.533, 9.385, 7.347], [3.312, 3.668, 7.641], [7.314, 9.8, 9.377], [4.926, 4.033, 13.829], [0.505, 9.265, 9.74], [5.182, 1.82, 8.083], [0.406, 9.492, 13.904], [8.229, 1.815, 13.761], [5.958, 4.286, 10.622], [1.046, 8.33, 8.526], [0.529, 10.05, 12.361], [8.603, 9.54, 23.084], [5.105, 0.476, 24.612], [1.875, 6.687, 20.51], [3.57, 2.472, 20.383], [1.755, 9.339, 20.827], [6.852, 2.634, 20.549], [8.086, 6.701, 20.082], [3.267, 9.03, 18.692], [10.504, 2.557, 20.633], [10.35, 5.408, 22.803], [1.598, 4.289, 23.088], [3.353, 0.152, 22.8], [3.351, 5.4, 22.794], [6.897, 4.008, 18.998], [10.353, 0.157, 22.792], [8.619, 1.606, 19.947], [7.75, 9.054, 17.034], [6.853, 6.876, 24.185], [1.601, 0.474, 24.613], [5.205, 6.77, 20.275], [4.538, 7.966, 17.404], [1.598, 2.916, 24.563], [7.993, 0.445, 17.16], [5.298, 1.509, 20.361], [5.098, 2.918, 24.566], [6.778, 8.278, 20.449], [3.35, 2.874, 22.606], [6.365, 8.776, 18.455], [8.67, 5.019, 19.258], [8.6, 5.728, 24.619], [5.953, 6.312, 17.496], [1.411, 4.069, 20.806], [10.074, 10.342, 14.985], [8.439, 9.308, 20.961], [10.351, 8.131, 22.606], [6.852, 8.129, 22.602], [5.126, 5.199, 19.042], [10.352, 6.878, 24.191], [5.102, 5.726, 24.608], [1.289, 4.561, 17.091], [10.353, 2.881, 22.605], [8.702, 3.979, 21.015], [3.353, 6.873, 24.181], [3.352, 8.125, 22.598], [10.353, 1.624, 24.186], [6.854, 0.157, 22.795], [6.853, 1.622, 24.19], [1.808, 5.219, 19.116], [5.053, 9.22, 21.016], [8.603, 0.474, 24.612], [1.602, 9.539, 23.084], [3.352, 1.623, 24.191], [9.387, 1.47, 18.035], [5.174, 4.019, 20.932], [8.601, 8.17, 24.558], [3.434, 7.942, 20.445], [5.101, 8.168, 24.556], [8.604, 2.916, 24.56], [5.101, 4.285, 23.088], [6.853, 5.404, 22.796], [8.602, 4.291, 23.09], [6.125, 8.17, 15.871], [0.691, 6.728, 15.88], [1.804, 4.54, 14.282], [1.604, 8.168, 24.557], [5.103, 9.539, 23.084], [8.602, 7.5, 15.831], [7.086, 5.96, 15.708], [1.604, 5.727, 24.614], [10.101, 3.398, 18.826], [6.847, 2.878, 22.609], [1.937, 9.328, 14.524], [9.355, 8.517, 18.091], [9.737, 1.618, 14.684], [9.659, 2.535, 16.313], [4.01, 4.911, 16.18], [10.283, 8.061, 20.277], [2.321, 5.506, 15.775], [9.922, 6.985, 17.216], [3.443, 6.466, 18.457], [0.501, 0.447, 18.398], [3.483, 3.979, 19.043], [9.873, 6.671, 14.507], [3.303, 7.402, 15.762], [2.806, 1.036, 16.392], [3.14, 1.346, 18.64], [2.053, 0.072, 19.435], [6.47, 4.106, 15.87], [1.694, 1.496, 20.738], [5.745, 5.739, 11.342], [10.088, 4.317, 16.26], [6.725, 10.219, 14.485]]}, "notes_on_the_results": {"known_limit": "Where our DFT code holds a lanthanide's 4f shell in the core, it uses pslibrary's PAW files with an added f projector. That projector was set by agreement with VASP, so a repeat in VASP isn't wholly independent. "}, "run_times": ["melt and quench of 2 cells with the learned potential PET-MAD, 64 runs (164 atoms): 2,640 to 5,559 s each on 4 vCPUs (AMD EPYC, Intel Xeon).", "r²SCAN relaxation in our DFT code, 128 runs (164 atoms): 117 to 1,167 s each on 16 vCPUs (AMD EPYC, Intel Xeon).", "HSE06 single point in our DFT code, 4 runs (164 atoms): 481 to 775 s each on 16 vCPUs (AMD EPYC, Intel Xeon)."]}